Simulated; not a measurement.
{"formula": "Mg2CoIrAs2", "space_group": "Ibam", "property": "band gap", "method": {"name": "HSE06, without phonons or spin–orbit coupling", "program": "dft", "known_error": "In our tests HSE06 closed several narrow gaps, of up to 0.3 eV, and an optical one of 0.75 eV. A zero can also be false where the real crystal has a lower symmetry."}, "notes": ["The run keeps the crystal's symmetry, so it could miss a gap that needs orbitals or charges to order.", "The remaining notes are on the crystal's structure and ground state.", "r²SCAN puts the magnetic metals Cr, Fe and Co too low in energy beside many of their compounds, so one that has been made can seem unstable, most of all where that element is among its competing phases.", "r²SCAN can give a metal moments that are too large, or that the real one lacks, and can choose the wrong order."], "caution": "The crystal's structure or ground state is in some doubt; see the notes after the results.", "structure": {"cell": {"a": 5.77, "b": 11.93, "c": 5.694}, "sites": [["Mg", "8j", 0.2445, 0.345, 0], ["Co", "4a", 0, 0, 0.25], ["Ir", "4b", 0.5, 0, 0.25], ["As", "8j", 0.2235, 0.12, 0]], "relaxed_in": "r²SCAN", "starting_structure": "a calculated one from the Alexandria database"}, "values": {"band_gap_eV": 0.0}, "ground_state": {"method": "r²SCAN", "program": "dft", "energy_above_hull_meV_per_atom": 131, "band_gap_eV": 0.0, "band_gap_with_spin_orbit_eV": 0.0, "magnetic_order": "antiferromagnetic", "kind_of_order_is_decided_in_this_method": false}, "notes_on_the_results": {"notes": ["The remaining notes are on the crystal's structure and ground state.", "The magnetic order is undecided, since the lowest states are too close to rank with confidence."]}, "run_times": {"this_property": ["HSE06 single point with band energies (24 atoms, 75 k-points, bands at 17 k-points, spin-polarised): 1.9 min on 32 vCPUs (AMD EPYC).", "HSE06 single point (24 atoms, 75 k-points, spin-polarised): 80 s on 32 vCPUs (AMD EPYC).", "Together these used 1.7 vCPU-hours."]}}